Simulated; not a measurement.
{"formula": "MnH10C8O12", "space_group": "P-1", "property": "electric field gradients and quadrupole couplings", "method": {"name": "r²SCAN+U+rVV10 (U = 1.7 eV on Mn)", "program": "dft", "known_error": "In our tests on 74 crystals, none a known magnet or with a U, 83 quadrupole couplings lay typically 10% from the measured ones, but small ones can be far off, and in four salts with nearly degenerate d orbitals Fe's Mössbauer splittings were mostly 1.6 to 3 times too large."}, "notes": ["The gradients are for atoms at rest. Vzz is the tensor's principal value of largest size. A coupling is the size of eQVzz/h, for the isotope's tabulated quadrupole moment Q (Stone, IAEA, INDC(NDS)-0833, 2021). A site's number counts its element's sites in the structure's order.", "The gradients are those of the magnetic state, whose order, uneven filling of the orbitals or slight distortion can give a site a gradient or an asymmetry that the structure's symmetry forbids. Where it makes a site's atoms differ, the largest is given. An NQR line leaves out the hyperfine field of that order, which would split it.", "Our tests had no ²H. Where water or a CH₃, NH₃ or NH₄ group turns, a measured coupling is an average, and can be far smaller.", "The remaining notes are on the crystal's structure and ground state.", "In our tests on oxides of divalent Mn or Ni, the gap in r²SCAN with a U was mostly too narrow, by up to 1.8 eV.", "r²SCAN+U+rVV10 can choose the wrong magnetic order, or give one to a crystal that really has none."], "caution": "Some of these results are doubtful; see the notes after them.", "values": {"sites": {"Mn": {"Vzz_1e21_V_per_m2": -3.11, "asymmetry": 0.78, "Vzz_axis": "towards a neighbouring O", "isotope": "55Mn", "quadrupole_coupling_size_MHz": 24.8, "highest_NQR_line_MHz": 6.81}, "H1": {"Vzz_1e21_V_per_m2": 0.35, "asymmetry": 0.94, "isotope": "2H", "quadrupole_coupling_size_MHz": 0.024, "highest_NQR_line_MHz": 0.024}, "H2": {"Vzz_1e21_V_per_m2": -0.33, "asymmetry": 0.99, "isotope": "2H", "quadrupole_coupling_size_MHz": 0.023, "highest_NQR_line_MHz": 0.022}, "H3": {"Vzz_1e21_V_per_m2": 3.34, "asymmetry": 0.1, "isotope": "2H", "quadrupole_coupling_size_MHz": 0.231, "highest_NQR_line_MHz": 0.179}, "H4": {"Vzz_1e21_V_per_m2": 2.89, "asymmetry": 0.13, "isotope": "2H", "quadrupole_coupling_size_MHz": 0.2, "highest_NQR_line_MHz": 0.156}, "H5": {"Vzz_1e21_V_per_m2": 3.52, "asymmetry": 0.12, "isotope": "2H", "quadrupole_coupling_size_MHz": 0.244, "highest_NQR_line_MHz": 0.19}, "H6": {"Vzz_1e21_V_per_m2": 3.18, "asymmetry": 0.13, "isotope": "2H", "quadrupole_coupling_size_MHz": 0.22, "highest_NQR_line_MHz": 0.172}, "C1": {"Vzz_1e21_V_per_m2": 3.74, "asymmetry": 0.36}, "C2": {"Vzz_1e21_V_per_m2": 3.22, "asymmetry": 0.68}, "C3": {"Vzz_1e21_V_per_m2": 3.06, "asymmetry": 0.99}, "C4": {"Vzz_1e21_V_per_m2": 3.48, "asymmetry": 0.41}, "O1": {"Vzz_1e21_V_per_m2": -12.2, "asymmetry": 0.52, "isotope": "17O", "quadrupole_coupling_size_MHz": 7.56, "highest_NQR_line_MHz": 2.17}, "O2": {"Vzz_1e21_V_per_m2": -11.2, "asymmetry": 0.87, "isotope": "17O", "quadrupole_coupling_size_MHz": 6.91, "highest_NQR_line_MHz": 1.87}, "O3": {"Vzz_1e21_V_per_m2": 11.6, "asymmetry": 0.29, "isotope": "17O", "quadrupole_coupling_size_MHz": 7.16, "highest_NQR_line_MHz": 2.11}, "O4": {"Vzz_1e21_V_per_m2": 11.1, "asymmetry": 0.58, "isotope": "17O", "quadrupole_coupling_size_MHz": 6.86, "highest_NQR_line_MHz": 1.95}, "O5": {"Vzz_1e21_V_per_m2": -14.1, "asymmetry": 0.51, "isotope": "17O", "quadrupole_coupling_size_MHz": 8.73, "highest_NQR_line_MHz": 2.5}, "O6": {"Vzz_1e21_V_per_m2": -12.8, "asymmetry": 0.75, "isotope": "17O", "quadrupole_coupling_size_MHz": 7.94, "highest_NQR_line_MHz": 2.19}}}, "structure": {"cell": {"a": 5.072, "b": 7.317, "c": 8.834, "alpha": 65.34, "beta": 76.58, "gamma": 75.24}, "sites": [["Mn", "1a", 0, 0, 0], ["H", "1b", 0, 0, 0.5], ["H", "1g", 0, 0.5, 0.5], ["H", "2i", 0.088, 0.3886, 0.8602], ["H", "2i", 0.1834, 0.2996, 0.0369], ["H", "2i", 0.2402, 0.823, 0.2842], ["H", "2i", 0.4692, 0.7747, 0.1441], ["C", "2i", 0.3285, 0.3148, 0.2833], ["C", "2i", 0.3692, 0.3325, 0.4359], ["C", "2i", 0.3654, 0.7984, 0.5661], ["C", "2i", 0.4, 0.822, 0.7159], ["O", "2i", 0.1421, 0.3764, 0.1953], ["O", "2i", 0.1934, 0.2664, 0.9373], ["O", "2i", 0.1828, 0.8744, 0.4678], ["O", "2i", 0.2276, 0.4157, 0.5356], ["O", "2i", 0.2698, 0.9246, 0.7995], ["O", "2i", 0.2689, 0.7992, 0.1801]], "relaxed_in": "r²SCAN+U+rVV10 (U = 1.7 eV on Mn)", "starting_structure": "a measured one from the Crystallography Open Database"}, "ground_state": {"method": "r²SCAN+U+rVV10", "program": "dft", "energy_above_hull_meV_per_atom": 197, "magnetic_order": "ferromagnetic", "kind_of_order_is_decided_in_this_method": false}, "notes_on_the_results": {"notes": ["By Löwdin's projections, Mn's d orbitals hold 5.19 electrons, and dxy + dx²−y² − (dxz + dyz)/2 − dz² is −0.02, with z along the axis of Vzz. These counts move charge from anions to cations, so they compare only between sites with like neighbours, and to about 0.03 electron. A positive imbalance makes Vzz more positive, but uneven p orbitals, which aren't counted, often outweigh it.", "Where the asymmetry is near 1, Vzz's sign and axis say little.", "The remaining notes are on the crystal's structure and ground state.", "Its volume ends 6% smaller than in the measured structure from which it began. The calculation leaves out thermal and zero-point expansion.", "The magnetic order is undecided, since the lowest states are too close to rank with confidence.", "The gap depends on the order: in r²SCAN+U+rVV10 and on the same k-points, another state, with opposed spins and no net moment, has a gap that is 0.07 eV wider."]}, "run_times": {"this_property": ["r²SCAN+U+rVV10 single point with electric field gradients (31 atoms, 160 k-points, spin-polarised): 40 s on 16 vCPUs (AMD EPYC).", "r²SCAN+U+rVV10 single point (31 atoms, 160 k-points, spin-polarised): 51 s on 16 vCPUs (AMD EPYC).", "Together these used 24 vCPU-minutes."]}}